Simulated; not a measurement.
{"material": "amorphous SiO₂/largely crystalline HfO₂ with an oxide layer of Rb, at 10.9×10¹⁴ cations/cm²", "family": "thinner and thicker dipole layers between amorphous silica and largely crystalline hafnia", "design": {"dopant": "Rb", "codopant": null, "share": 50, "cations": 12}, "added_cations_1e14_per_cm2": {"Rb": 10.88}, "method": "Learned potentials made this structure. NEP89 quenched the two films, and PET-MAD relaxed them, and then, with every mass set to 25 u, melted the middle of the stack at 5000 K, held it at 3200 K for 4.5 ps, cooled it to 1400 K in 9 ps and then to 100 K, and relaxed it. r²SCAN at 500 eV (PAW, Γ point, dipole correction) then relaxed it for up to 12 steps, towards 0.12 eV/Å. Atoms tagged 0 stayed where the potentials put them, and those tagged 2 moved as one body. The undoped stacks' and crystalline oxides' values were calculated beforehand in the DFT code, with the same PAW files. A threshold shift is the vacuum step of a blank, which is the same stack with a layer of HfO₂, less this stack's. The blank's layer has as many cations as this one. What HSE06 adds to the blank is taken from a blank with eight. No cell was tested for whether bonds still join the silica to the hafnia.", "check_against_measurements": "At this dose the method failed its check. With La, Al and Y, mean shifts from the blank were 0.37 V off, where predicting no shift gives 0.29, though the three came out in the measured order. From the stack with no layer, which wasn't the check's zero, they were 0.20 V off. The measured values were interpolated or scaled from other doses, and the other elements and quantities are unchecked at this one. No measured shift was compared for Rb.", "limits": "There is no silicon channel, gate metal or fixed charge, and the layer was put at the interface by hand. The potentials have no explicit long-range electrostatics. PET-MAD's energies favour large dipoles more than r²SCAN's do, so it probably exaggerates differences between layers. The slab's free faces can set its gap. The melt's height is fixed by an assumed volume for each oxide, which the added thickness mostly repeats.", "note": "This is one small glass. Its step scatters from glass to glass by 0.6 to 1.2 V, depending on the layer, so only the mean of many is a prediction. A state's shares are as the DFT code divides it among the atoms, and another division would give other shares.", "zero_of_the_shifts": "The blank only adds HfO₂ to HfO₂, which should shift nothing, yet its vacuum step lies 0.41 ± 0.05 V from that of the stack with no layer, for an unknown cause. So the zero of these shifts is unsure by about that much, and those from the blank were mostly more negative than the measured ones.", "threshold_shift_of_all_cells_V": {"mean": -2.973, "standard_error": 0.124, "cells": 98, "mean_from_the_stack_with_no_layer": -2.576}, "r2SCAN": {"vacuum_step_hafnia_less_silica_eV": 1.886, "slab_gap_eV": 1.655, "highest_filled_state_shares": {"Si": 0.0, "O": 0.93, "Hf": 0.04, "Rb": 0.02}, "lowest_empty_state_shares": {"Si": 0.1, "O": 0.45, "Hf": 0.0, "Rb": 0.45}, "threshold_shift_V": -3.201, "largest_force_left_eV_per_angstrom": 0.968, "dopants": {"Rb": {"effective_coordination_number": 4.65, "oxygen_bond_angstrom": 2.801, "share_of_its_oxygens_on_Si": 0.62, "share_of_its_oxygens_on_Hf": 0.44}}, "Si_O_Si_bridges": 44, "oxygens_on_one_Si": 8, "O_O_bonds": 0}, "structure_from_the_learned_potentials": {"cell_angstrom": [10.5, 10.5, 31.0], "elements": "Si Si Si Si O Si O O O O O O O O Si O Si O O O O Si Si O Si O Si Si O Si O Si O O Si O O Si Si O Si O O O Si O Si O O O O O O O O Si O O O Si O O O O O O Si O O O Si O O O O Hf Hf Hf O O Hf O Hf O Hf O O Hf O O Hf Hf O O Hf Hf O O Hf Hf O O O O Hf O O Hf O Hf O O Hf O O O O O O O Hf O O O O Hf Hf O O O O O Hf Hf O O O O O O O O Hf Hf O Rb Rb O Rb O Rb Rb O Rb Rb O O Rb Rb Rb Rb Rb", "tags": "101101010100101010011001100100000010100100011100110111110010110101011110122222222111122111122121111111221112212121212212111211212211122212122222111111111111111111", "positions_angstrom": [[4.574, 0.114, 13.661], [0.029, 0.477, 6.334], [5.774, 1.132, 11.056], [1.341, 1.09, 9.953], [0.359, 4.674, 5.695], [10.167, 3.637, 10.853], [9.82, 3.483, 7.717], [9.646, 0.875, 12.404], [0.684, 6.24, 7.904], [7.165, 0.617, 11.73], [0.181, 1.954, 5.682], [3.672, 9.9, 7.986], [10.261, 7.421, 10.24], [10.15, 7.222, 5.706], [4.76, 3.678, 9.687], [7.643, 7.976, 5.784], [10.293, 6.115, 9.251], [6.54, 6.491, 7.582], [8.519, 3.264, 5.414], [5.296, 10.469, 10.006], [1.124, 8.676, 12.088], [5.299, 6.483, 8.594], [2.772, 0.63, 7.385], [0.419, 4.921, 10.169], [8.664, 0.004, 11.563], [7.267, 3.893, 7.636], [9.726, 9.904, 8.855], [0.3, 5.288, 13.353], [4.418, 3.445, 8.085], [9.18, 8.419, 6.21], [9.658, 9.838, 5.534], [4.358, 3.107, 6.515], [4.987, 6.878, 5.503], [2.139, 1.494, 8.613], [0.685, 4.105, 16.165], [1.559, 10.446, 6.542], [4.118, 1.031, 14.869], [0.732, 6.16, 6.274], [6.57, 6.749, 5.993], [5.184, 7.967, 9.26], [3.713, 6.039, 6.166], [9.44, 8.628, 7.829], [3.912, 6.239, 7.77], [5.874, 2.541, 10.232], [4.328, 9.361, 9.375], [3.193, 9.743, 13.113], [8.556, 4.02, 8.591], [9.779, 0.637, 7.778], [4.812, 1.189, 12.354], [9.995, 6.672, 12.834], [2.232, 6.563, 5.773], [0.511, 2.339, 10.48], [5.459, 5.28, 9.685], [8.922, 8.89, 12.085], [8.708, 3.409, 10.109], [10.208, 7.917, 11.81], [7.074, 5.351, 5.343], [8.817, 5.601, 8.914], [10.39, 5.07, 14.948], [9.993, 3.36, 6.106], [10.076, 4.03, 12.448], [2.204, 0.65, 11.248], [3.708, 4.437, 5.818], [0.634, 10.121, 9.641], [3.584, 1.677, 6.426], [1.833, 5.406, 13.087], [7.146, 3.866, 6.012], [3.567, 3.696, 10.684], [3.23, 8.906, 10.508], [8.597, 10.166, 9.944], [2.412, 9.62, 11.724], [5.812, 2.971, 5.781], [9.462, 5.766, 19.966], [0.688, 6.658, 25.604], [7.691, 6.657, 25.597], [4.191, 0.038, 24.126], [5.94, 2.703, 25.227], [7.69, 0.04, 24.128], [5.94, 4.174, 23.834], [9.442, 6.702, 23.641], [9.439, 2.703, 25.234], [7.907, 9.23, 17.648], [2.688, 5.468, 17.75], [7.322, 2.598, 20.985], [0.497, 9.775, 20.445], [5.942, 6.701, 23.641], [9.441, 4.174, 23.843], [4.219, 3.922, 20.454], [3.432, 7.052, 17.076], [3.958, 5.412, 21.967], [7.719, 9.157, 19.566], [7.691, 5.288, 24.124], [7.686, 3.851, 25.654], [2.158, 6.04, 19.709], [0.691, 5.29, 24.13], [7.882, 4.375, 20.143], [2.142, 3.263, 20.497], [7.638, 0.324, 22.108], [0.642, 4.589, 20.164], [2.75, 1.436, 21.402], [2.116, 0.168, 19.81], [7.805, 4.246, 18.257], [2.437, 1.454, 23.644], [2.439, 9.426, 23.843], [9.093, 1.574, 21.551], [0.629, 0.615, 21.968], [9.676, 8.331, 19.827], [0.688, 0.041, 24.13], [5.942, 1.451, 23.644], [6.035, 6.883, 21.349], [2.436, 6.705, 23.646], [0.627, 4.73, 17.744], [4.19, 5.289, 24.125], [5.923, 5.059, 20.308], [4.192, 6.655, 25.6], [6.455, 7.575, 19.513], [9.439, 9.425, 23.838], [4.191, 3.848, 25.652], [4.145, 0.109, 22.01], [5.941, 9.423, 23.837], [5.797, 1.212, 21.394], [4.299, 2.725, 22.083], [7.824, 5.591, 21.977], [0.69, 1.408, 25.605], [6.348, 0.055, 19.847], [9.426, 7.062, 21.53], [2.44, 2.702, 25.23], [0.115, 2.646, 15.97], [7.689, 9.099, 25.654], [0.687, 9.1, 25.655], [0.72, 5.515, 21.948], [4.045, 4.278, 18.396], [2.583, 6.916, 21.57], [2.439, 7.953, 25.231], [4.191, 9.098, 25.654], [0.69, 3.851, 25.657], [9.742, 3.238, 20.582], [7.69, 1.408, 25.603], [4.234, 7.875, 21.23], [4.189, 1.406, 25.599], [2.44, 4.175, 23.841], [9.44, 1.454, 23.647], [5.941, 7.951, 25.227], [9.439, 7.952, 25.227], [5.69, 9.491, 13.768], [8.001, 9.506, 15.06], [3.015, 1.786, 17.473], [9.34, 0.377, 19.985], [1.37, 1.57, 13.812], [2.284, 4.4, 15.95], [2.749, 6.152, 10.673], [3.941, 3.682, 13.502], [0.913, 8.182, 21.65], [2.705, 7.541, 14.663], [8.417, 2.682, 14.193], [4.43, 1.915, 19.885], [7.727, 8.108, 21.61], [6.426, 7.706, 11.826], [6.042, 6.026, 17.396], [7.658, 1.626, 17.878], [9.324, 6.807, 17.506], [4.238, 9.184, 18.794]]}, "structure_after_r2SCAN": {"cell_angstrom": [10.5, 10.5, 31.0], "elements": "Si Si Si Si O Si O O O O O O O O Si O Si O O O O Si Si O Si O Si Si O Si O Si O O Si O O Si Si O Si O O O Si O Si O O O O O O O O Si O O O Si O O O O O O Si O O O Si O O O O Hf Hf Hf O O Hf O Hf O Hf O O Hf O O Hf Hf O O Hf Hf O O Hf Hf O O O O Hf O O Hf O Hf O O Hf O O O O O O O Hf O O O O Hf Hf O O O O O Hf Hf O O O O O O O O Hf Hf O Rb Rb O Rb O Rb Rb O Rb Rb O O Rb Rb Rb Rb Rb", "tags": "101101010100101010011001100100000010100100011100110111110010110101011110122222222111122111122121111111221112212121212212111211212211122212122222111111111111111111", "positions_angstrom": [[4.475, 0.12, 13.69], [0.029, 0.477, 6.334], [5.621, 1.119, 11.102], [1.374, 1.058, 9.977], [0.359, 4.674, 5.695], [10.173, 3.592, 10.808], [9.82, 3.483, 7.717], [9.51, 0.94, 12.138], [0.684, 6.24, 7.904], [7.01, 0.475, 11.632], [0.181, 1.954, 5.682], [3.672, 9.9, 7.986], [10.289, 7.41, 10.24], [10.15, 7.222, 5.706], [4.72, 3.67, 9.695], [7.643, 7.976, 5.784], [10.305, 6.102, 9.261], [6.54, 6.491, 7.582], [8.519, 3.264, 5.414], [5.003, 10.443, 10.149], [1.057, 8.664, 12.149], [5.299, 6.483, 8.594], [2.772, 0.63, 7.385], [0.428, 4.885, 10.133], [8.534, -0.049, 11.449], [7.267, 3.893, 7.636], [9.726, 9.904, 8.855], [0.063, 5.233, 13.367], [4.418, 3.445, 8.085], [9.18, 8.419, 6.21], [9.658, 9.838, 5.534], [4.358, 3.107, 6.515], [4.987, 6.878, 5.503], [2.139, 1.494, 8.613], [-0.122, 3.527, 15.836], [1.559, 10.446, 6.542], [3.52, 0.797, 14.765], [0.732, 6.16, 6.274], [6.57, 6.749, 5.993], [5.19, 7.967, 9.27], [3.713, 6.039, 6.166], [9.44, 8.628, 7.829], [3.912, 6.239, 7.77], [5.801, 2.492, 10.226], [4.226, 9.285, 9.378], [3.518, 9.39, 12.82], [8.556, 4.02, 8.591], [9.779, 0.637, 7.778], [4.752, 1.288, 12.458], [9.814, 6.643, 12.796], [2.232, 6.563, 5.773], [0.588, 2.335, 10.478], [5.429, 5.258, 9.669], [8.851, 8.882, 12.016], [8.714, 3.35, 10.068], [10.129, 7.889, 11.812], [7.074, 5.351, 5.343], [8.817, 5.601, 8.914], [9.847, 4.814, 14.798], [9.993, 3.36, 6.106], [10.003, 3.985, 12.366], [2.233, 0.529, 11.249], [3.708, 4.437, 5.818], [0.608, 10.123, 9.651], [3.584, 1.677, 6.426], [1.6, 5.49, 13.276], [7.146, 3.866, 6.012], [3.514, 3.658, 10.674], [2.99, 8.734, 10.3], [8.504, 10.104, 9.839], [2.412, 9.463, 11.649], [5.812, 2.971, 5.781], [8.786, 5.042, 19.442], [-0.007, 5.956, 25.08], [6.997, 5.956, 25.073], [3.496, -0.663, 23.602], [5.245, 2.002, 24.703], [6.996, -0.661, 23.604], [5.246, 3.472, 23.31], [8.748, 6.001, 23.117], [8.745, 2.001, 24.709], [7.268, 8.636, 17.176], [2.017, 4.781, 17.248], [6.659, 1.906, 20.499], [-0.174, 9.058, 19.961], [5.247, 6.0, 23.117], [8.746, 3.472, 23.319], [3.538, 3.263, 19.9], [2.798, 6.27, 16.401], [3.262, 4.692, 21.453], [7.082, 8.554, 19.086], [6.996, 4.587, 23.6], [6.992, 3.149, 25.13], [1.568, 5.315, 19.194], [-0.004, 4.589, 23.605], [7.207, 3.639, 19.595], [1.475, 2.506, 19.855], [6.943, -0.379, 21.564], [-0.036, 3.876, 19.659], [2.001, 0.762, 20.975], [1.425, -0.545, 19.293], [7.08, 3.496, 17.708], [1.742, 0.753, 23.12], [1.745, 8.725, 23.319], [8.4, 0.876, 21.034], [-0.039, -0.08, 21.46], [9.034, 7.619, 19.288], [-0.006, -0.661, 23.606], [5.248, 0.749, 23.12], [5.412, 6.195, 20.831], [1.742, 6.003, 23.122], [-0.076, 4.062, 17.398], [3.496, 4.588, 23.601], [5.253, 4.386, 19.754], [3.497, 5.954, 25.075], [5.832, 6.928, 19.006], [8.745, 8.724, 23.314], [3.496, 3.147, 25.128], [3.427, -0.554, 21.45], [5.246, 8.721, 23.313], [5.113, 0.545, 20.879], [3.544, 2.031, 21.508], [7.137, 4.883, 21.428], [-0.005, 0.707, 25.08], [5.607, -0.658, 19.353], [8.763, 6.344, 21.01], [1.746, 2.001, 24.706], [-0.83, 2.196, 15.431], [6.994, 8.398, 25.13], [-0.008, 8.399, 25.131], [0.059, 4.809, 21.42], [3.404, 3.604, 17.779], [1.932, 6.212, 21.075], [1.744, 7.252, 24.707], [3.496, 8.396, 25.129], [-0.004, 3.149, 25.133], [9.092, 2.527, 20.073], [6.996, 0.706, 25.079], [3.585, 7.163, 20.731], [3.495, 0.705, 25.074], [1.746, 3.474, 23.316], [8.745, 0.752, 23.123], [5.246, 7.25, 24.703], [8.745, 7.25, 24.703], [5.845, 9.901, 14.076], [8.321, 10.124, 15.346], [2.105, 1.162, 17.241], [8.684, -0.339, 19.487], [1.101, 1.538, 13.626], [1.484, 3.548, 15.564], [2.768, 6.065, 10.99], [3.623, 3.677, 13.877], [0.242, 7.465, 21.145], [1.914, 8.075, 14.908], [7.77, 2.674, 13.58], [3.986, 1.369, 19.256], [7.096, 7.42, 21.102], [6.156, 7.951, 12.364], [5.384, 5.431, 16.96], [5.655, 1.099, 17.243], [8.546, 6.155, 17.058], [3.584, 8.461, 18.386]]}, "run_times": ["melt and quench of 2 cells with the learned potential PET-MAD, 64 runs (162 atoms): 3,650 to 7,437 s each on 4 vCPUs (AMD EPYC).", "r²SCAN relaxation, 106 runs (162 atoms): 187 to 972 s each on 16 vCPUs (AMD EPYC, Intel Xeon).", "HSE06 single point, 4 runs (162 atoms): 448 to 1,031 s each on 16 vCPUs (AMD EPYC, Intel Xeon).", "r²SCAN relaxation (162 atoms): 435 s on 16 vCPUs (AMD EPYC)."]}